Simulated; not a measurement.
{"property": "cleavage", "host": "TiN", "host_structure": "rock-salt", "plane": "(3 1 1)", "series": ["The cleavage of rock-salt TiN", "The cleavage of rock-salt crystals on (3 1 1)"], "definition": "The work of separation is the energy to part the crystal at a cut, per unit area, and so is the sum of the two new faces' energies. The rigid one moves the two sides apart with no atom relaxed, and the traction is its slope with the opening. The cut is the one with the lowest relaxed work that was found in the plane's own cell, and the lowest work also counts any wider cell that was searched. Griffith's toughness is the stress intensity at which a sharp mode-I crack on this plane releases the lowest work, by anisotropic elasticity in plane strain. It is given as a range over the directions of the crack's front. It leaves out lattice trapping and plastic flow, so a ductile metal's real toughness is far higher. The z axis is the plane's normal, so a slab's upper face is (3 1 1).", "method": "r²SCAN in VASP 6.6.1 (a patched build), on 24 atoms that are 15.3 Å thick, in a cell of 2.99 × 5.18 Å at 73°, with about 12.5 Å of vacuum once they're apart. The learned potential PET-MAD ranked 2 cuts of the plane's own cell, and searched the lowest for other forms, in 60 relaxations from shakes and bursts of heat. It searched 2 doubled cells likewise, for reconstructions and stepped cuts, in 708 more. r²SCAN then relaxed the starts that are listed, and every value and structure here is DFT's. No atom was added or removed, and a reconstruction of a longer period would be missed. Forms in which N or O pairs as in a molecule were left out, where there was any other. Proposed forms in which a layer peels off were left out, since in a metastable crystal they begin another phase. So were clean faces on which the search's heat or hard shakes had put an atom on another element's site, or sunk one metal below another, which takes diffusion. The slab's middle, with 6 of its atoms, was held as in the crystal. The rest was relaxed on 60 k-points, and the energy is on 128 k-points, with Methfessel–Paxton smearing of 0.2 eV and, where its faces differ, a dipole correction. A relaxation had that only if the slab has a gap and its two vacuum levels differ by over 1 eV. The closed cell has the same points in the plane, and its cut was opened by lengthening its third vector, with fewer points along that as it opens, which can move the curve's tail by up to 3% of the work. All values are from plane waves to 600 eV and the PAW datasets Ti_sv_GW and N_GW_new. Stresses were corrected for the basis's Pulay stress. Moments, parallel on each face, were tried on any d elements among the atoms that lose bonds, and then also on any C or N that loses about three or more. A magnetic state is given if it's over 4 meV lower, so where moments are just setting in, a traction can be too high by a few per cent of the peak. PBEsol, RPBE and r²SCAN+rVV10 repeated the key energies, and the traction at r²SCAN's peak, as single points on its structures, strained to their own lattices, but for r²SCAN+rVV10, which is on r²SCAN's. The other functionals had the starting moments of r²SCAN's magnetic states, and tried no others. Bader's charges are from critic2. Neighbours are listed out to 2.58 Å, or to 1.22 times the nearest one's distance if that is more, and gaps are those on the k-mesh. There is no spin–orbit coupling, zero-point motion or temperature.", "known_errors": "The main method missed its check against published measurements, most of them taken from abstracts or at second hand: Griffith's toughness was off by 64% (1.3 MPa√m) at the median of 12 measured planes of metallic crystals, and too low in 9, as plastic flow adds to the real one, and the order was right in 60% of the pairs whose measurements differ by over 30%. The plane of lowest toughness was one that is seen to cleave most readily in 36 of 47 crystals. In a sample of planes, a finer k-mesh or a thicker slab moved the work by under 1%, but by 3% where a face reconstructs deeply. Single points in a second code, our DFT code, on the same structures gave most works within 2%, and all within about 4%. With dispersion a slab still attracts its images: twice the vacuum raised such functionals' works by up to 0.013 J/m², which is 3% of a layered crystal's. A harder search of the wider cells was then added wherever a wider form competes, except in metallic elements, but such a plane may have a still lower one. The traction is that of the cut of the lowest rigid work, and on the learned potential another cut's peak is over 10% lower in 4% of planes.", "doubts": ["Some of these results are doubtful; see the notes after them."], "rigid_work_of_separation_J_per_m2": {"r2SCAN": 6.85, "PBEsol": 7.11, "RPBE": 5.7, "r2SCAN+rVV10": 7.48}, "relaxed_work_of_separation_J_per_m2": {"r2SCAN": 5.3, "PBEsol": 5.64, "RPBE": 4.24, "r2SCAN+rVV10": 5.95}, "relaxed_work_of_separation_in_a_wider_cell_J_per_m2": {"r2SCAN": 4.91, "PBEsol": 5.12, "RPBE": 3.79, "r2SCAN+rVV10": 5.57}, "agreement_on_the_lowest_work": "The methods span 1.78 J/m², or 37% of their mean size.", "peak_traction_GPa": {"r2SCAN": 44.7, "PBEsol": 45.8, "RPBE": 38.2, "r2SCAN+rVV10": 46.5}, "agreement_on_the_traction": "The methods span 8.3 GPa, or 19% of their mean size.", "opening_at_the_peak_r2SCAN_ang": 0.52, "Griffith_toughness_r2SCAN_MPa_sqrt_m": [1.61, 1.62], "stiffness_along_the_normal_r2SCAN_GPa": 588, "cut": {"bonds_broken_in_the_cell": "5 Ti–N of 2.12 Å", "outermost_atoms": "1 N on the upper face and 1 Ti on the lower", "gap_between_its_atomic_planes_ang": 0.64, "bonds_broken_per_nm2": 33.7, "rigid_work_per_broken_bond_r2SCAN_eV": 1.27}, "perfect_crystal_r2SCAN": {"space_group": "Fm-3m (225)", "conventional_cell_to_which_the_indices_refer": {"a_ang": 4.231}, "atoms": [{"element": "Ti", "neighbours_ang": "6 N at 2.116", "bader_charge_e": 1.82}, {"element": "N", "neighbours_ang": "6 Ti at 2.116", "bader_charge_e": -1.82}]}, "rigid_opening_r2SCAN": {"columns": ["opening_ang", "energy_J_per_m2", "traction_GPa", "largest_moment_muB"], "rows": ["0 | 0.0 | 0.05 | –", "0.15 | 0.221 | 26.3 | –", "0.3 | 0.729 | 39.3 | –", "0.45 | 1.366 | 44.2 | –", "0.52 | 1.678 | 44.7 | –", "0.6 | 2.036 | 44.2 | –", "0.8 | 2.889 | 40.3 | –", "1.05 | 3.813 | 33.3 | –", "1.4 | 4.819 | 24.2 | –", "1.9 | 5.771 | 14.0 | 0.37", "2.6 | 6.404 | 5.39 | 0.54", "3.6 | 6.712 | 1.36 | 0.59", "apart | 6.846 | – | 0.65"]}, "starts_on_the_coarser_mesh_r2SCAN": [{"start": "the rigid cut", "work_J_per_m2": 5.36}, {"start": "a trial of moments", "work_J_per_m2": 5.3, "ended": "as the one given"}, {"start": "a trial of moments that has some on C or N", "work_J_per_m2": 5.3}, {"start": "a shake of the best", "work_J_per_m2": 5.3}, {"start": "the potential's lowest", "cells": 2, "cut": "another, which is stepped", "work_J_per_m2": 4.91, "ended": "as the one given"}, {"start": "the potential's lowest", "cells": 2, "cut": "another, which is stepped", "work_J_per_m2": 5.29}], "relaxed_slab_r2SCAN": {"work_function_eV": {"upper_face": 4.37, "lower_face": 3.53}, "moment_muB_per_cell": 1.13, "outermost_atoms_of_the_upper_face": [{"element": "N", "depth_ang": 0.0, "moved_outwards_ang": -0.19, "moved_sideways_ang": 0.22, "neighbours_ang": "2 Ti at 1.909, 1 Ti at 1.930", "bader_charge_e": -1.39, "moment_muB": 0.0}, {"element": "Ti", "depth_ang": 0.54, "moved_outwards_ang": -0.1, "moved_sideways_ang": 0.08, "neighbours_ang": "2 N at 1.909, 1 N at 1.981, 2 N at 2.165", "bader_charge_e": 1.95, "moment_muB": 0.0}, {"element": "N", "depth_ang": 1.12, "moved_outwards_ang": -0.04, "moved_sideways_ang": 0.02, "neighbours_ang": "2 Ti at 2.031, 1 Ti at 2.132, 2 Ti at 2.165", "bader_charge_e": -1.68, "moment_muB": 0.0}, {"element": "Ti", "depth_ang": 1.55, "moved_outwards_ang": 0.17, "moved_sideways_ang": 0.03, "neighbours_ang": "1 N at 1.930, 2 N at 2.031, 2 N at 2.181, 1 N at 2.234", "bader_charge_e": 1.96, "moment_muB": 0.0}, {"element": "N", "depth_ang": 2.34, "moved_outwards_ang": 0.01, "moved_sideways_ang": 0.01, "neighbours_ang": "1 Ti at 1.981, 1 Ti at 2.115, 2 Ti at 2.168, 2 Ti at 2.181", "bader_charge_e": -1.75, "moment_muB": 0.0}], "outermost_atoms_of_the_lower_face": [{"element": "Ti", "depth_ang": 0.0, "moved_outwards_ang": -0.18, "moved_sideways_ang": 0.09, "neighbours_ang": "1 N at 1.986, 2 N at 1.996", "bader_charge_e": 1.23, "moment_muB": 0.49}, {"element": "N", "depth_ang": 0.4, "moved_outwards_ang": 0.06, "moved_sideways_ang": 0.01, "neighbours_ang": "2 Ti at 1.996, 2 Ti at 2.086, 1 Ti at 2.202", "bader_charge_e": -1.8, "moment_muB": -0.02}, {"element": "Ti", "depth_ang": 1.15, "moved_outwards_ang": -0.05, "moved_sideways_ang": 0.11, "neighbours_ang": "1 N at 2.028, 2 N at 2.086, 2 N at 2.150", "bader_charge_e": 1.62, "moment_muB": 0.05}, {"element": "N", "depth_ang": 1.71, "moved_outwards_ang": 0.03, "moved_sideways_ang": 0.03, "neighbours_ang": "1 Ti at 1.986, 1 Ti at 2.101, 2 Ti at 2.121, 2 Ti at 2.150", "bader_charge_e": -1.89, "moment_muB": 0.0}, {"element": "Ti", "depth_ang": 2.39, "moved_outwards_ang": -0.02, "moved_sideways_ang": 0.04, "neighbours_ang": "1 N at 2.096, 2 N at 2.121, 2 N at 2.132, 1 N at 2.202", "bader_charge_e": 1.75, "moment_muB": 0.0}], "structure": {"cell_ang": [[2.992, 0.0, 0.0], [1.496, 4.962, 0.0], [0.0, 0.0, 27.2]], "atoms_ang": ["Ti 1.496 -2.170 6.428", "N -1.496 4.052 6.827", "Ti 2.992 -4.625 7.574", "N 0.000 1.777 8.134", "Ti 4.488 -6.808 8.820", "N 1.496 -0.460 9.439", "Ti 5.984 -9.002 10.054", "N 2.992 -2.714 10.728", "Ti 7.480 -11.277 11.352", "N 4.488 -4.962 11.991", "Ti 8.976 -13.532 12.629", "N 5.984 -7.217 13.267", "Ti 10.472 -15.788 13.905", "N 7.480 -9.473 14.543", "Ti 11.968 -18.043 15.181", "N 8.976 -11.724 15.814", "Ti 13.464 -20.279 16.479", "N 10.472 -14.003 17.114", "Ti 14.960 -22.590 17.669", "N 11.968 -16.233 18.386", "Ti 16.456 -24.781 19.178", "N 13.464 -18.515 19.608", "Ti 17.952 -26.983 20.186", "N 14.960 -20.968 20.729"]}}, "slab_in_the_wider_cell_r2SCAN": {"cell": "5.18 × 5.98 Å at 107°", "sort": "a stepped cut, which shares the atoms otherwise between the sides", "work_function_eV": 3.8, "outermost_atoms_of_either_face": [{"element": "N", "depth_ang": 0.0, "neighbours_ang": "1 Ti at 1.915, 1 Ti at 1.925, 1 Ti at 1.987", "bader_charge_e": -1.48}, {"element": "Ti", "depth_ang": 0.66, "neighbours_ang": "1 N at 1.915, 1 N at 1.963, 1 N at 2.014, 1 N at 2.094", "bader_charge_e": 1.68}, {"element": "Ti", "depth_ang": 0.66, "neighbours_ang": "1 N at 1.925, 1 N at 1.977, 1 N at 2.018, 1 N at 2.105", "bader_charge_e": 1.64}, {"element": "N", "depth_ang": 1.08, "neighbours_ang": "2 Ti at 2.071, 1 Ti at 2.094, 1 Ti at 2.105, 1 Ti at 2.207", "bader_charge_e": -1.8}, {"element": "N", "depth_ang": 1.17, "neighbours_ang": "2 Ti at 2.016, 1 Ti at 2.064, 1 Ti at 2.080, 1 Ti at 2.141", "bader_charge_e": -1.69}], "structure": {"cell_ang": [[1.496, 4.962, 0.0], [-5.984, 0.0, 0.0], [0.0, 0.0, 27.8]], "atoms_ang": ["Ti 2.910 -4.491 7.040", "Ti 6.063 -4.507 7.046", "N -1.500 4.308 6.382", "N 2.981 1.804 7.556", "Ti 4.464 -6.870 8.205", "Ti 7.511 -6.788 7.986", "N 0.011 1.785 7.460", "N 4.485 -0.466 8.780", "Ti 6.001 -9.024 9.497", "Ti 8.957 -9.010 9.487", "N 1.496 -0.456 8.783", "N 5.984 -2.703 10.073", "Ti 7.471 -11.266 10.690", "Ti 10.485 -11.279 10.693", "N 2.995 -2.697 10.047", "N 7.481 -4.964 11.375", "Ti 8.976 -13.532 11.991", "Ti 11.968 -13.532 11.991", "N 4.490 -4.966 11.358", "N 8.976 -7.217 12.629", "Ti 10.472 -15.787 13.267", "Ti 13.464 -15.787 13.267", "N 5.984 -7.217 12.629", "N 10.472 -9.472 13.905", "Ti 11.968 -18.043 14.543", "Ti 14.960 -18.043 14.543", "N 7.480 -9.472 13.905", "N 11.968 -11.728 15.180", "Ti 13.464 -20.298 15.818", "Ti 16.456 -20.298 15.818", "N 8.976 -11.728 15.180", "N 13.462 -13.978 16.451", "Ti 14.948 -22.551 17.116", "Ti 17.962 -22.564 17.119", "N 10.471 -13.981 16.434", "N 14.957 -16.248 17.762", "Ti 16.475 -24.821 18.322", "Ti 19.432 -24.806 18.312", "N 11.969 -16.242 17.736", "N 16.457 -18.489 19.026", "Ti 17.921 -27.042 19.823", "Ti 20.969 -26.960 19.605", "N 13.467 -18.479 19.030", "N 17.941 -20.730 20.349", "Ti 19.370 -29.324 20.763", "Ti 22.523 -29.339 20.769", "N 14.971 -20.749 20.253", "N 19.453 -23.253 21.427"]}}, "notes_on_the_results": {"doubts": ["r²SCAN gave the host's atoms at the faces moments of up to 0.65 μB, though the crystal isn't a magnet. It tends to overstate metals' magnetism."]}, "run_times": ["r²SCAN relaxation of the crystal, in VASP (2 atoms): 165 s on 16 vCPUs (AMD EPYC).", "a search of cuts and their faces on the learned potential PET-MAD (24 atoms): 252 s on 16 vCPUs (AMD EPYC).", "r²SCAN relaxation of a slab, in VASP, 6 runs (24 to 48 atoms): 1,594 to 6,610 s each on 32 vCPUs (AMD EPYC, Intel Xeon).", "r²SCAN relaxation of a slab, from a shake, in VASP (24 atoms): 6,608 s on 32 vCPUs (AMD EPYC).", "r²SCAN single point of the closed cell, in VASP (24 atoms): 648 s on 32 vCPUs (AMD EPYC).", "r²SCAN single point of a slab, in VASP, 5 runs (24 to 48 atoms): 1,884 to 14,069 s each on 32 vCPUs (AMD EPYC, Intel Xeon).", "r²SCAN single point of a partly opened cut, in VASP, 11 runs (24 atoms): 768 to 4,939 s each on 32 vCPUs (AMD EPYC, Intel Xeon).", "PBEsol relaxation of the crystal, in VASP (2 atoms): 27 s on 16 vCPUs (AMD EPYC).", "PBEsol single point of the closed cell, in VASP (24 atoms): 409 s on 32 vCPUs (AMD EPYC).", "PBEsol single point of a slab, in VASP, 7 runs (24 to 48 atoms): 1,348 to 10,039 s each on 32 vCPUs (AMD EPYC, Intel Xeon).", "PBEsol single point of a partly opened cut, in VASP (24 atoms): 400 s on 32 vCPUs (AMD EPYC).", "RPBE relaxation of the crystal, in VASP (2 atoms): 20 s on 16 vCPUs (AMD EPYC).", "RPBE single point of the closed cell, in VASP (24 atoms): 520 s on 32 vCPUs (AMD EPYC).", "RPBE single point of a slab, in VASP, 4 runs (24 to 48 atoms): 1,681 to 11,115 s each on 32 vCPUs (AMD EPYC, Intel Xeon).", "RPBE single point of a partly opened cut, in VASP (24 atoms): 467 s on 32 vCPUs (Intel Xeon).", "r²SCAN+rVV10 single point of the closed cell, in VASP (24 atoms): 878 s on 32 vCPUs (AMD EPYC).", "r²SCAN+rVV10 single point of a slab, in VASP, 4 runs (24 to 48 atoms): 2,050 to 13,213 s each on 32 vCPUs (AMD EPYC, Intel Xeon).", "r²SCAN+rVV10 single point of a partly opened cut, in VASP (24 atoms): 1,233 s on 32 vCPUs (AMD EPYC).", "a search of faces in a wider cell on the learned potential PET-MAD, 4 runs (48 atoms): 402 to 1,222 s each on 16 vCPUs (AMD EPYC).", "r²SCAN trial of moments, in VASP, 2 runs (48 atoms): 5,373 to 7,667 s each on 32 vCPUs (Intel Xeon).", "r²SCAN phonons and stiffness of the unstrained crystal, in VASP (32 atoms): 1,745 s on 32 vCPUs (AMD EPYC)."]}